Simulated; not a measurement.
{"formula": "La5NiTe2", "space_group": "Pbam", "property": "relaxed structure and formation energy", "method": {"name": "r²SCAN+rVV10", "program": "dft", "known_error": "On compounds with a large volume per atom in our tests, it missed measured formation enthalpies by 0.06 eV per atom and volumes by 1.7% on average. Its competing phases and elements may have used any of our builds. Put on one zero, their energies agreed within 0.13 meV per atom in nine of ten, but about one magnetic run in fifty ended in another state."}, "notes": ["A learned potential took the relaxation's first steps, and DFT finished it. No distortion of lower symmetry was looked for, except any that an order of spins or orbitals brings, so the crystal may be unstable against one.", "The values with spin–orbit coupling rest on a further run, with no atom moved and the spins started along c. All the others leave it out.", "The hull is built from a list of measured and predicted phases of these elements, in the same method. Most of those were relaxed by a learned potential and then loosely by DFT, which in a few left the potential's cell as it was.", "In our tests the cohesive energies of 22 transition metals missed by 0.4 eV per atom on average, and a compound carries its elements' errors in proportion.", "The states at the Fermi level are averaged over about 0.1 eV.", "A label such as La1 counts that element's sites, in the structure's order.", "Our list of phases has no other structure of this formula, so none was compared."], "caution": "Some of these results are doubtful; see the notes after them.", "values": {"formation_energy_eV_per_atom": -0.984, "energy_above_hull_meV_per_atom": 18, "cohesive_energy_eV_per_atom": 4.87, "band_gap_eV": 0.0, "states_at_fermi_level_per_eV_per_atom": 0.96, "unenhanced_sommerfeld_coefficient_mJ_per_K2_per_mol_of_atoms": 2.26, "density_g_per_cm3": 6.92, "volume_Å3_per_atom": 30.27, "magnetic_order": "ferromagnetic", "kind_of_order_is_decided_in_this_method": false, "net_moment_μB_per_formula_unit": 1.77, "formation_energy_with_spin_orbit_eV_per_atom": -0.981, "band_gap_with_spin_orbit_eV": 0.0, "states_at_fermi_level_with_spin_orbit_per_eV_per_atom": 0.98, "dimensions_of_bonding": 3, "is_polar": false, "nearest_neighbours_Å": {"La–Ni": 2.62, "La–Te": 3.32}, "neighbours": {"La1": "4 Te at 3.34 Å and 8 La (4 at 3.42, 2 at 3.99 and 2 at 4.04 Å)", "La2": "1 Ni at 2.62 Å, 4 Te (2 at 3.32 and 2 at 3.33 Å) and 6 La at 3.89 to 4.04 Å", "La3": "2 Ni at 2.96 Å (103° apart), 3 Te (1 at 3.42, 1 at 3.49 and 1 at 3.53 Å) and 7 La at 3.42 to 4.02 Å", "Ni": "6 La (2 at 2.62 and 4 at 2.96 Å, the nearest two 180° apart) [octahedron, uneven bonds, angles 77 to 103°]", "Te": "9 La at 3.32 to 3.53 Å"}, "lowest_mixture_of_other_formulas": [{"formula": "La7Ni3", "space_group": "P6_3mc", "share_of_atoms": 0.417, "formation_energy_eV_per_atom": -0.19, "structure_is_from": "the Materials Project"}, {"formula": "LaTe", "space_group": "Fm-3m", "share_of_atoms": 0.333, "formation_energy_eV_per_atom": -1.842, "structure_is_from": "the Materials Project"}, {"formula": "La2Te", "space_group": "I4/mmm", "share_of_atoms": 0.25, "formation_energy_eV_per_atom": -1.236, "structure_is_from": "Alexandria"}], "energy_above_that_mixture_meV_per_atom": 18}, "structure": {"cell": {"a": 8.155, "b": 12.764, "c": 4.653}, "sites": [["La", "2a", 0, 0, 0], ["La", "4g", 0.1138, 0.3084, 0], ["La", "4h", 0.2061, 0.5583, 0.5], ["Ni", "2c", 0, 0.5, 0], ["Te", "4h", 0.0957, 0.8221, 0.5]], "relaxed_in": "r²SCAN+rVV10", "before_relaxation": {"source": "a calculated one from the Alexandria database", "space_group": "Pbam", "cell": {"a": 8.351, "b": 12.808, "c": 4.61}, "sites": [["La", "2a", 0, 0, 0], ["La", "4g", 0.1294, 0.3017, 0], ["La", "4h", 0.1937, 0.5601, 0.5], ["Ni", "2c", 0, 0.5, 0], ["Te", "4h", 0.0848, 0.8239, 0.5]]}}, "notes_on_the_results": {"notes": ["Through its 4 Te, La1 shares edges with 10 La, and corners with 12 La (La–Te–La 134 to 136°). Through its 4 Te, La2 shares edges with 8 La, and corners with 16 La (La–Te–La 69 to 146°). Through its 3 Te, La3 shares edges with 5 La, and corners with 14 La (La–Te–La 69 to 137°). That count leaves out Ni.", "The formation energy is relative to double hcp La, ferromagnetic fcc Ni and trigonal Te.", "The relaxed crystal is itself among the listed phases, one from Alexandria.", "The magnetic order is undecided, since the lowest states are too close to rank with confidence. DFT often gives a metal weak moments that the real one lacks, so this one's may not be real."]}, "run_times": {"relaxation_and_ground_state": ["The learned potential PET-OMat, first guess at the structure, which DFT may not use (16 atoms): 8 s on 4 vCPUs (AMD EPYC).", "r²SCAN+rVV10 single point, 2 runs (16 atoms): 27 s (72 k-points, light settings) and 78 s (30 k-points, spin-polarised) on 4 vCPUs (AMD EPYC).", "r²SCAN+rVV10 single point, 25 runs (spin-polarised): from 23 s (16 atoms, 96 k-points, light settings) to 5.1 min (32 atoms, 40 k-points, light settings) on 16 vCPUs (AMD EPYC), summing to 34 min.", "r²SCAN+rVV10 relaxation, 2 runs (16 atoms, spin-polarised): 3.0 min (108 k-points, 9 steps) and 3.1 min (180 k-points, 5 steps) on 16 vCPUs (AMD EPYC).", "r²SCAN+rVV10 single point with band energies (16 atoms, 180 k-points, bands at 108 k-points, spin-polarised): 1.9 min on 16 vCPUs (AMD EPYC).", "r²SCAN+rVV10 single point with density of states (16 atoms, 48 k-points, 384-point k-mesh for the density of states, spin-polarised): 66 s on 16 vCPUs (AMD EPYC).", "r²SCAN+rVV10+SOC single point with density of states (16 atoms, 48 k-points, 384-point k-mesh for the density of states): 4.3 min on 16 vCPUs (AMD EPYC).", "Together these used 13 vCPU-hours."]}}